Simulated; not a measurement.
{"formula": "SrCo2AsN", "space_group": "Cmcm", "property": "magnetic ground state among collinear orders", "method": {"name": "r²SCAN", "program": "dft", "known_error": "On metals of V to Ni other than oxides and halides in our tests, it told rightly whether a magnet has a net moment or is an antiferromagnet in 82 of 96, made strong magnets' net moments 14% too large on average, and gave moments to 13 of 22 that have no magnetic order. Its competing phases and elements may have used any of our builds. Put on one zero, their energies agreed within 0.13 meV per atom in nine of ten, but about one magnetic run in fifty ended in another state."}, "notes": ["The moments are spins alone, and a site's is that within a sphere whose radius is about 0.4 of its atom's shortest bond.", "Plain r²SCAN's moments in the antiferromagnetic metals that we tested were about right where the measured ones are large, but 1 to 2 μB too high where those are about 2 μB or less. Plain r²SCAN also gives moments, small or large, to many metals that have no magnetic order.", "r²SCAN puts the magnetic metals Cr, Fe and Co too low in energy beside many of their compounds, so this crystal's energy above the hull may be too high."], "caution": "Some of these results are doubtful; see the notes after them.", "values": {"magnetic_order": "antiferromagnetic", "kind_of_order_is_decided_in_this_method": true, "net_moment_μB_per_formula_unit": 0.0, "site_moments_μB": {"Co": [1.43, -1.43]}, "list_of_orders": [{"order": "the ground state's order (spins opposed in all of the Co–Co pairs at 2.71 Å, none at 2.90 Å and all at 3.57 Å)", "energy_meV_per_magnetic_atom": -144}, {"order": "spins opposed in all of the Co–Co pairs at 2.71 Å, all at 2.90 Å and all at 3.57 Å", "energy_meV_per_magnetic_atom": -125}, {"order": "spins opposed in none of the Co–Co pairs at 2.71 Å, none at 2.90 Å and all at 3.57 Å", "energy_meV_per_magnetic_atom": -116}, {"order": "spins opposed in all of the Co–Co pairs at 2.71 Å, half at 2.90 Å and all at 3.57 Å", "energy_meV_per_magnetic_atom": -110}, {"order": "parallel spins (0.9 μB on Co)", "energy_meV_per_magnetic_atom": 0}]}, "structure": {"cell": {"a": 3.875, "b": 11.039, "c": 6.92}, "sites": [["Sr", "4c", 0, 0.4526, 0.25], ["Co", "8f", 0, 0.1582, 0.0539], ["As", "4c", 0, 0.7298, 0.25], ["N", "4a", 0, 0, 0]], "relaxed_in": "r²SCAN", "starting_structure": "a calculated one from the Alexandria database"}, "ground_state": {"method": "r²SCAN", "program": "dft", "energy_above_hull_meV_per_atom": 36}, "notes_on_the_results": {"notes": ["By their coarse meshes of k-points, the list's energies can be several meV off.", "Spins are opposed in all of the Co–Co pairs at 2.71 Å and in none at 2.90 Å. The pairs that N bridges at over 140° are Co–N–Co at 3.57 Å (180°), all opposed.", "This is the lowest state found from 23 collinear starts. The list's distances and energies, per Co, are from rougher runs with fewer k-points, on one structure close to the final one. With the two compared states relaxed and with the full k-points, this state lies 122 meV per Co below parallel spins. The list leaves out further states, from −93 up."]}}